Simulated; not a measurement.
{"formula": "CsV2O4(IO3)3", "space_group": "Ima2", "property": "refractive index and optical absorption", "method": {"name": "r²SCAN by independent particles, moved to HSE06's gap, without excitons, local fields, phonons or spin–orbit coupling", "program": "dft", "known_error": "In our tests on 54 crystals with direct gaps over 1.2 eV, it missed the refractive index measured below the gap by 3% on average, while Abbe numbers were about a quarter too high, and absorption near the edge was often only half the measured."}, "notes": ["If p, d or f levels of I form a band edge, spin–orbit coupling mixes them, which can brighten a weak or forbidden transition, though not one that parity forbids, and can shrink the spread between polarisations.", "The onsets share the error of HSE06's gap. In our tests on 25 oxides of early transition metals to which it gave 2 to 4 eV, HSE06 missed the measured gap, mostly an edge of absorption, by 0.4 eV on average, and was usually too wide.", "Coordinates of k are in the reciprocal axes of the conventional cell.", "The remaining notes are on the crystal's structure and ground state.", "The gap in r²SCAN is typically 20 to 30% too narrow, by our tests."], "values": {"refractive_index_at_long_wavelengths": 2.17, "electronic_permittivity": 4.69, "refractive_index_at_589_nm": 2.3, "refractive_index_at_589_nm_by_polarisation": {"along a": 2.56, "along b": 2.15, "along c": 2.17}, "birefringence_at_long_wavelengths": 0.289, "birefringence_at_589_nm": 0.411, "abbe_number": null, "onset_of_direct_absorption_at_1_per_μm_eV": 2.74, "onset_above_band_gap_eV": 0.03, "onset_of_direct_absorption_at_10_per_μm_eV": 3.25, "direct_absorption_at_589_nm_per_μm": 0, "efficiency_of_an_ideal_solar_cell_0.5_μm_thick_by_direct_absorption_percent": 7.8}, "structure": {"cell": {"a": 13.883, "b": 10.477, "c": 8.155}, "sites": [["Cs", "4b", 0.25, 0.1087, 0.0002], ["V", "8c", 0.129, 0.0169, 0.492], ["I", "4b", 0.25, 0.7312, 0.2198], ["I", "8c", 0.0075, 0.2446, 0.2661], ["O", "4a", 0, 0, 0.5299], ["O", "4b", 0.25, 0.5134, 0.9118], ["O", "4b", 0.25, 0.6719, 0.4256], ["O", "8c", 0.0198, 0.1661, 0.9524], ["O", "8c", 0.0979, 0.6454, 0.8081], ["O", "8c", 0.1041, 0.123, 0.3005], ["O", "8c", 0.1491, 0.6286, 0.1468], ["O", "8c", 0.1517, 0.1276, 0.6227]], "relaxed_in": "r²SCAN", "starting_structure": "a calculated one from the Materials Project"}, "ground_state": {"method": "r²SCAN", "program": "dft", "energy_above_hull_meV_per_atom": 0, "magnetic_order": "none"}, "notes_on_the_results": {"notes": ["Every transition is moved up by 0.93 eV, which makes the least direct gap 2.71 eV, as in HSE06. That is also its band gap.", "The transition across r²SCAN's least direct gap, at a point near k = (0.83, 0, 0), is weak: its Kane energy 2|p|²/m is 0.12 eV, as a mean over polarisations (0.36 along a, 0.00 along b and 0.00 along c). The first transition at that point whose mean Kane energy is 1 eV or more lies 1.05 eV higher.", "Some polarisation reaches 1 per μm at 2.71 eV, and at 3.24 eV all of them do, a spread of 0.52 eV. By axis, it is first reached at 2.71 eV along a, 2.79 eV along b and 3.24 eV along c.", "Up to 10 eV, the mean ε₂, smoothed by 0.1 eV, has peaks of 3.0 at 3.5 eV and 4.9 at 7.1 eV.", "The mean index rises by 0.1416 from 656 to 486 nm, for an Abbe number of 9.2, which doesn't count, since the crystal absorbs at or near those wavelengths.", "Sunlight (AM1.5G) offers 3.9 mA/cm² above the band gap of 2.71 eV, of which a film 500 nm thick on a mirror, with no reflection at its front, absorbs 3.5. With only the radiative loss of a perfect absorber with that gap, a film's efficiency would be 7.8%."]}, "run_times": {"this_property": ["HSE06 single point with band energies (38 atoms, 3×3×3 k-mesh, bands at 7 k-points): 96 s on 32 vCPUs (Intel Xeon).", "r²SCAN single point with independent-particle optics (38 atoms, 32 k-points, 16-point k-mesh for the optics, 306 bands, k·p interpolation between the k-points): 3.3 min on 4 vCPUs (Intel Xeon).", "r²SCAN single point with independent-particle optics (38 atoms, 32 k-points, 1 k-point for the optics, 76 empty bands): 85 s on 16 vCPUs (Intel Xeon).", "Together these used 87 vCPU-minutes."]}}